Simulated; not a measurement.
{"material": "ZrO2 with Ce on 6.25% of the cation sites, as a (001) film at 0% biaxial strain", "wanted": "its permittivity, stiffness and piezoelectric constants", "series": ["Fluorite oxides with 2 Ce on cation sites, in a cell of 32 formula units, as a (001) film at 0% strain: the host changes", "ZrO2 with 2 X on cation sites, in a cell of 32 formula units, as a (001) film at 0% strain: the element X changes", "ZrO2 with n Ce on cation sites, in a cell of 32 formula units, as a (001) film at 0% strain: the number n changes", "ZrO2 with 2 Ce on cation sites, in a cell of 32 formula units, as a (001) film: the strain changes"], "method": "Plane-wave PAW DFT in our DFT code, at 0 K, in a neutral periodic cell of 32 formula units, Zr30Ce2O64, with a smooth cutoff centred at 570 eV (510 in HSE06). Structures were searched with the learned potential PET-MAD, and relaxed on the forces of r²SCAN+rVV10. The cations are in one fixed quasi-random arrangement. The search for the tetragonal phase leans against forms in which Hf and Zr lose their eighth bond, so such a form can lie lower. The film is a bulk cell with no surfaces, whose plane is held at this strain from the same composition's stress-free polar phase (positive is tensile). It can stretch and shear out of that plane. The other phases are clamped to that plane, each in the lowest of the orientations that fit it best. One that wasn't found may last in an orientation that fits less well. Values in r²SCAN, PBEsol and LDA are each relaxed again in that functional, on its own lattice. Gaps are between the last filled and the first empty level on four k-points that include Γ, after a search for lower electronic states, and HSE06's are on the r²SCAN+rVV10 structures. Optical permittivities and Born charges are by perturbation theory, on k-points that our DFT code refines. The ions' harmonic response, the stiffness and the Berry phases are by finite differences on the k-point (¼, ¼, ¼).", "definitions": "Permittivities are relative and at fixed strain, stiffnesses are at fixed field, and piezoelectric constants are the proper ones. All are those of one domain, with no part from moving walls, hopping defects or a change of phase. Axes 1, 2 and 3 are x, y and z, which lie along or near each cell's a, b and c. In the polar phase a is the long axis, and c points along the polarisation as counted from the fluorite structure. The tetragonal phase has a cell like the fluorite's, and its fourfold axis is that of its largest shift, which is usually a. d33f is along the normal of the film, with the plane across it clamped. A mean is a third of the trace. Stiffnesses are the slopes of the stress in the strained state, and C13 is that of σ3. The effective polar frequency is that at which one vibration with all the Born charges' strength would give the ions' part of the permittivity. The shifts are means along axis 3, for a field or a strain along it, and linearity is tested only there. Coordinations are Hoppe's effective ones.", "known_errors": ["Mean errors of r²SCAN+rVV10 against measurements at room temperature, with marks that were set beforehand: monoclinic and polar fluorites' static permittivity, 17% on 4 values (mark 25%); bulk yttria-stabilised zirconia's static permittivity, 21% on 4 values (mark 20%) and 44% on 1 change with doping, which misses; doped tetragonal and cubic films' static permittivity, 41% on 6 values (mark 25%), which misses; yttria-stabilised zirconia's optical permittivity, 9% on 1 value (mark 10%).", "For HfO2 and its alloys alone, the sizes were off by these amounts: static permittivity −31 to +145% (8 values).", "For ZrO2 and its alloys alone, the sizes were off by these amounts: static permittivity −11 to +27% (6 values); optical permittivity +9% (1 value).", "Laboratories differ by up to about half on these permittivities. Stiffnesses, piezoelectric constants, strained films and uncompensated vacancies weren't checked against measurements.", "Against denser k-meshes, in one or two doped cells, the semilocal permittivities, stiffnesses and e33 moved by 0.2% at most, and the shears' e by under 2%, but the one k-point splits tetragonal HfO2's two equal principal values by up to 6%.", "In 16 polar cells VASP, along our DFT code's patterns of shifts, differed on average by 2.9% in the ions' part of ε33, 3.7% in e33 and 0.6% in C33.", "In 3 doped hafnias, the standard deviation between two or three quasi-random arrangements was 0 to 2% in the monoclinic phase's mean static permittivity, 1 to 5% in the polar one's, 18 to 39% in the tetragonal one's and 7 to 43% in e33.", "In 5 doped zirconias, the standard deviation between two or three quasi-random arrangements was 0 to 1% in the monoclinic phase's mean static permittivity, 1 to 10% in the polar one's, 2 to 7% in the tetragonal one's and 3 to 32% in e33."], "phases": {"polar orthorhombic (Pca2₁)": {"mean_static_permittivity": {"r²SCAN+rVV10": 26.3, "r²SCAN": 27.2, "PBEsol": 27.8, "LDA": 26.0}, "static_permittivity_normal_to_the_film": {"r²SCAN+rVV10": 28.8, "r²SCAN": 29.7, "PBEsol": 29.7, "LDA": 27.8}, "static_permittivity_11_22_33": {"r²SCAN+rVV10": [22.3, 27.9, 28.8], "r²SCAN": [22.8, 29.1, 29.7], "PBEsol": [23.7, 30.0, 29.7], "LDA": [22.3, 27.8, 27.8]}, "mean_optical_permittivity": {"r²SCAN+rVV10": 5.19, "r²SCAN": 5.16, "PBEsol": 5.68, "LDA": 5.66}, "e33_C_per_m2": {"r²SCAN+rVV10": -1.77, "r²SCAN": -1.56, "PBEsol": -1.65, "LDA": -1.89}, "e31_C_per_m2": {"r²SCAN+rVV10": -1.63, "r²SCAN": -1.9, "PBEsol": -1.49, "LDA": -1.12}, "e32_C_per_m2": {"r²SCAN+rVV10": -1.92, "r²SCAN": -1.91, "PBEsol": -1.8, "LDA": -1.72}, "e15_C_per_m2": {"r²SCAN+rVV10": -0.22, "r²SCAN": -0.27, "PBEsol": -0.21, "LDA": -0.13}, "e24_C_per_m2": {"r²SCAN+rVV10": 0.73, "r²SCAN": 0.73, "PBEsol": 0.78, "LDA": 0.78}, "d33f_pm_per_V": {"r²SCAN+rVV10": -4.84, "r²SCAN": -4.2, "PBEsol": -4.64, "LDA": -5.16}, "C11_C22_C33_GPa": {"r²SCAN+rVV10": [363, 381, 369], "r²SCAN": [340, 380, 374], "PBEsol": [352, 370, 359], "LDA": [389, 389, 370]}, "C23_C13_C12_GPa": {"r²SCAN+rVV10": [128, 112, 145], "r²SCAN": [128, 104, 134], "PBEsol": [128, 114, 145], "LDA": [136, 131, 165]}, "C44_C55_C66_GPa": {"r²SCAN+rVV10": [85, 84, 119], "r²SCAN": [83, 78, 114], "PBEsol": [79, 79, 113], "LDA": [84, 87, 123]}, "gap_eV": {"r²SCAN+rVV10": 2.37, "r²SCAN": 2.33, "PBEsol": 2.09, "LDA": 2.15, "HSE06": 3.98}, "lattice_constants_A": {"r²SCAN+rVV10": [5.289, 5.088, 5.111], "r²SCAN": [5.305, 5.098, 5.125], "PBEsol": [5.274, 5.077, 5.098], "LDA": [5.229, 5.043, 5.059]}, "what_explains_them_in_r²SCAN+rVV10": {"angles_deg": [89.7, 90.0, 90.0], "volume_per_cation_site_A3": 34.38, "density_g_per_cm3": 6.1, "by_element": {"Ce": {"coordination": 6.7, "bond_A": 2.266, "bader_charge_e": 2.41, "mean_born_charge_e": 5.54, "shift_against_O_pm_per_MV_per_cm": 1.24, "shift_against_O_pm_per_percent_of_strain": -1.87}, "Zr": {"coordination": 6.7, "bond_A": 2.149, "bader_charge_e": 2.69, "mean_born_charge_e": 5.41, "shift_against_O_pm_per_MV_per_cm": 0.96, "shift_against_O_pm_per_percent_of_strain": -1.23}, "O": {"coordination": 3.4, "bond_A": 2.153, "bader_charge_e": -1.34, "mean_born_charge_e": -2.71}}, "mean_stress_in_the_plane_GPa": 0.0, "anions'_mean_polar_shift_A": 0.279, "effective_polar_frequency_per_cm": 297, "ions'_part_of_the_permittivity_33": {"linear": 23.7, "between fields of ±1 MV/cm": 23.7}, "with_the_ions_clamped": {"e33_C_per_m2": 0.66, "C33_GPa": 417}, "ions'_part_of_e33_C_per_m2": {"linear": -2.43, "between strains of ±0.5%": -2.43}}}, "tetragonal (P4₂/nmc)": {"orientation": "It has its fourfold axis in the film's plane.", "mean_static_permittivity": {"r²SCAN+rVV10": 51.3, "r²SCAN": 59.5, "PBEsol": 55.9, "LDA": 44.4}, "static_permittivity_normal_to_the_film": {"r²SCAN+rVV10": 67.3, "r²SCAN": 79.9, "PBEsol": 73.0, "LDA": 55.1}, "static_permittivity's_principal_values": {"r²SCAN+rVV10": [19.0, 67.3, 67.7], "r²SCAN": [18.9, 79.4, 80.0], "PBEsol": [20.4, 73.0, 74.2], "LDA": [20.8, 55.1, 57.1]}, "mean_optical_permittivity": {"r²SCAN+rVV10": 5.2, "r²SCAN": 5.18, "PBEsol": 5.71, "LDA": 5.71}, "gap_eV": {"r²SCAN+rVV10": 2.74, "r²SCAN": 2.68, "PBEsol": 2.45, "LDA": 2.52, "HSE06": 4.26}, "lattice_constants_A": {"r²SCAN+rVV10": [5.289, 5.088, 5.099], "r²SCAN": [5.305, 5.098, 5.112], "PBEsol": [5.274, 5.077, 5.084], "LDA": [5.229, 5.043, 5.041]}, "share_of_Hf_and_Zr_with_eight_bonds_of_those_that_vacancies_allow": {"r²SCAN+rVV10": 1.0, "r²SCAN": 1.0, "PBEsol": 1.0, "LDA": 1.0}, "what_explains_them_in_r²SCAN+rVV10": {"volume_per_cation_site_A3": 34.3, "density_g_per_cm3": 6.113, "by_element": {"Ce": {"coordination": 7.4, "bond_A": 2.294, "bader_charge_e": 2.42, "mean_born_charge_e": 5.42, "shift_against_O_pm_per_MV_per_cm": 1.63}, "Zr": {"coordination": 6.4, "bond_A": 2.151, "bader_charge_e": 2.69, "mean_born_charge_e": 5.46, "shift_against_O_pm_per_MV_per_cm": 2.59}, "O": {"coordination": 3.2, "bond_A": 2.158, "bader_charge_e": -1.34, "mean_born_charge_e": -2.73}}, "mean_stress_in_the_plane_GPa": 1.5, "anions'_mean_tetragonal_shift_along_a_b_c_A": [0.28, 0.0, 0.03], "effective_polar_frequency_per_cm": 202, "ions'_part_of_the_permittivity_33": {"linear": 61.9, "between fields of ±1 MV/cm": 61.6}}}, "monoclinic (P2₁/c)": {"orientation": "It has its long axis (when stress-free) along the film's normal and its twofold axis in the film's plane.", "mean_static_permittivity": {"r²SCAN+rVV10": 20.7, "r²SCAN": 21.1, "PBEsol": 21.5, "LDA": 20.3}, "static_permittivity_normal_to_the_film": {"r²SCAN+rVV10": 17.4, "r²SCAN": 17.7, "PBEsol": 18.0, "LDA": 16.9}, "static_permittivity's_principal_values": {"r²SCAN+rVV10": [17.1, 22.0, 23.0], "r²SCAN": [17.4, 22.6, 23.3], "PBEsol": [17.7, 22.8, 24.0], "LDA": [16.7, 21.3, 22.7]}, "mean_optical_permittivity": {"r²SCAN+rVV10": 5.03, "r²SCAN": 5.0, "PBEsol": 5.47, "LDA": 5.46}, "gap_eV": {"r²SCAN+rVV10": 2.57, "r²SCAN": 2.51, "PBEsol": 2.28, "LDA": 2.35, "HSE06": 4.17}, "lattice_constants_A": {"r²SCAN+rVV10": [5.289, 5.088, 5.297], "r²SCAN": [5.305, 5.098, 5.334], "PBEsol": [5.274, 5.077, 5.308], "LDA": [5.229, 5.043, 5.256]}, "what_explains_them_in_r²SCAN+rVV10": {"angles_deg": [98.4, 90.0, 90.0], "volume_per_cation_site_A3": 35.25, "density_g_per_cm3": 5.949, "by_element": {"Ce": {"coordination": 6.7, "bond_A": 2.251, "bader_charge_e": 2.41, "mean_born_charge_e": 5.55, "shift_against_O_pm_per_MV_per_cm": 0.65}, "Zr": {"coordination": 6.7, "bond_A": 2.144, "bader_charge_e": 2.68, "mean_born_charge_e": 5.33, "shift_against_O_pm_per_MV_per_cm": 0.49}, "O": {"coordination": 3.4, "bond_A": 2.149, "bader_charge_e": -1.33, "mean_born_charge_e": -2.67}}, "mean_stress_in_the_plane_GPa": -0.9, "effective_polar_frequency_per_cm": 341, "ions'_part_of_the_permittivity_33": {"linear": 12.6, "between fields of ±1 MV/cm": 12.6}}}}, "r²SCAN+rVV10_structure_of_the_polar_phase": {"cell_A": [[10.577, 0.0, 0.0], [0.0, 10.175, 0.0], [-0.003, 0.053, 10.221]], "fractional_positions": {"Ce": "0.9899 0.9988 0.9942; 0.7593 0.4973 0.7453", "Zr": "0.9852 0.9907 0.5003; 0.0172 0.7563 0.7475; 0.0164 0.7573 0.2490; 0.9856 0.4903 0.0023; 0.9871 0.4909 0.4965; 0.0162 0.2613 0.7489; 0.0150 0.2605 0.2539; 0.7616 0.9908 0.7467; 0.7659 0.9905 0.2519; 0.7345 0.7614 0.0050; 0.7342 0.7603 0.4978; 0.7654 0.4920 0.2494; 0.7327 0.2598 0.0003; 0.7338 0.2539 0.4966; 0.4839 0.9925 0.0021; 0.4835 0.9899 0.5002; 0.5139 0.7602 0.7533; 0.5149 0.7580 0.2500; 0.4848 0.4920 0.0016; 0.4847 0.4894 0.5005; 0.5130 0.2542 0.7502; 0.5151 0.2577 0.2501; 0.2651 0.9900 0.7506; 0.2656 0.9915 0.2513; 0.2368 0.7547 0.0002; 0.2348 0.7572 0.5000; 0.2663 0.4907 0.7499; 0.2665 0.4917 0.2524; 0.2359 0.2619 0.0028; 0.2350 0.2563 0.5004", "O": "0.8627 0.8549 0.8714; 0.8842 0.8538 0.6235; 0.8667 0.8557 0.3752; 0.8797 0.8517 0.1286; 0.9382 0.5921 0.8232; 0.8238 0.5929 0.5557; 0.9366 0.5872 0.3139; 0.8156 0.5889 0.0668; 0.8717 0.3486 0.8783; 0.8862 0.3530 0.6196; 0.8649 0.3562 0.3741; 0.8842 0.3576 0.1269; 0.9275 0.0908 0.8020; 0.8132 0.0847 0.5619; 0.9339 0.0901 0.3190; 0.8121 0.0945 0.0749; 0.6138 0.8981 0.8759; 0.6320 0.8894 0.6245; 0.6151 0.8921 0.3756; 0.6333 0.8956 0.1266; 0.6791 0.6691 0.8293; 0.5751 0.6492 0.5808; 0.6838 0.6600 0.3199; 0.5669 0.6591 0.0735; 0.6085 0.3866 0.8777; 0.6287 0.3828 0.6190; 0.6154 0.3929 0.3728; 0.6344 0.3939 0.1246; 0.6819 0.1584 0.8203; 0.5668 0.1524 0.5725; 0.6816 0.1582 0.3199; 0.5642 0.1601 0.0712; 0.3666 0.8556 0.8751; 0.3841 0.8545 0.6245; 0.3650 0.8555 0.3746; 0.3864 0.8567 0.1247; 0.4345 0.5898 0.8228; 0.3198 0.5904 0.5707; 0.4342 0.5911 0.3231; 0.3188 0.5903 0.0734; 0.3637 0.3555 0.8742; 0.3837 0.3544 0.6244; 0.3659 0.3554 0.3748; 0.3847 0.3567 0.1252; 0.4289 0.0902 0.8222; 0.3168 0.0899 0.5733; 0.4328 0.0903 0.3221; 0.3148 0.0910 0.0722; 0.1217 0.8847 0.8691; 0.1348 0.8927 0.6228; 0.1151 0.8922 0.3746; 0.1413 0.8867 0.1277; 0.1859 0.6558 0.8201; 0.0695 0.6566 0.5713; 0.1835 0.6571 0.3229; 0.0673 0.6598 0.0690; 0.1176 0.3931 0.8755; 0.1355 0.3917 0.6252; 0.1175 0.3924 0.3757; 0.1357 0.3986 0.1266; 0.1748 0.1507 0.8305; 0.0675 0.1584 0.5698; 0.1834 0.1580 0.3229; 0.0694 0.1713 0.0784"}}, "run_times": ["one phase's search with PET-MAD, and its r²SCAN+rVV10 relaxations in our DFT code, 6 runs (96 atoms): 202 to 366 s each on 4 vCPUs (AMD EPYC).", "one phase's r²SCAN+rVV10 relaxations in our DFT code as a clamped film, with starts and steps from PET-MAD, 3 runs (96 atoms): 132 to 288 s each on 8 vCPUs (AMD EPYC, Intel Xeon).", "r²SCAN+rVV10 relaxations and responses to fields and strains, for 3 phases, in our DFT code (96 atoms): 2,156 s on 16 vCPUs (AMD EPYC).", "the phases relaxed again in r²SCAN, in our DFT code, with steps from PET-MAD (96 atoms): 313 s on 8 vCPUs (AMD EPYC).", "r²SCAN relaxations and responses to fields and strains, for 3 phases, in our DFT code (96 atoms): 3,131 s on 16 vCPUs (Intel Xeon).", "the phases relaxed again in PBEsol, in our DFT code, with steps from PET-MAD (96 atoms): 336 s on 8 vCPUs (Intel Xeon).", "PBEsol relaxations and responses to fields and strains, for 3 phases, in our DFT code (96 atoms): 1,412 s on 16 vCPUs (Intel Xeon).", "the phases relaxed again in LDA, in our DFT code, with steps from PET-MAD (96 atoms): 279 s on 8 vCPUs (Intel Xeon).", "LDA relaxations and responses to fields and strains, for 3 phases, in our DFT code (96 atoms): 1,121 s on 16 vCPUs (AMD EPYC).", "HSE06 single points in our DFT code, with a search for lower electronic states (96 atoms): 2,248 s on 16 vCPUs (AMD EPYC 9755)."]}